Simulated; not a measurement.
{"formula": "CaAu2GeS4", "space_group": "I222", "property": "Bader charges", "method": {"name": "r²SCAN+rVV10, with Bader's analysis of the density", "program": "our DFT code", "known_error": "In our tests on over 100 crystals, our DFT code's and VASP's mean charges of an element differed by 0.01 e in the median, and by about 0.3 e at most, in perchlorates, where our DFT code's match a calculation with all the electrons."}, "notes": ["A Bader charge is not an oxidation state: in a salt it's usually smaller, and in an alloy it also counts how the atoms share the space.", "Our own script averages the atoms' charges, and gives any maximum of the density on a bond between two like atoms of a non-metal or metalloid to those atoms.", "The values leave out spin–orbit coupling.", "The remaining notes are on the crystal's structure and ground state.", "The gap in r²SCAN+rVV10 is typically 20 to 30% too narrow, by our tests."], "structure": {"cell": {"a": 6.297, "b": 6.92, "c": 8.454}, "sites": [["Ca", "2a", 0, 0, 0], ["Au", "4h", 0.5, 0.2836, 0], ["Ge", "2d", 0, 0.5, 0], ["S", "8k", 0.1973, 0.3074, 0.1552]], "relaxed_in": "r²SCAN+rVV10", "starting_structure": "a calculated one from the Alexandria database"}, "values": {"mean_charges_e": {"Ca": 1.56, "Au": 0.09, "Ge": 1.36, "S": -0.78}, "mean_basin_volumes_Å3": {"Ca": 14.9, "Au": 25.8, "Ge": 12.7, "S": 26.2}}, "ground_state": {"method": "r²SCAN+rVV10", "program": "our DFT code", "energy_above_hull_meV_per_atom": 59, "magnetic_order": "none"}, "run_times": {"this_property": ["Our DFT code, r²SCAN+rVV10 single point with Bader charges (8 atoms, 6×6×6 k-mesh): 23 s on 4 vCPUs (AMD EPYC)."]}}